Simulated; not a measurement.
{"formula": "ReBe22", "space_group": "Fd-3m", "property": "orbital make-up of the electronic states", "method": {"name": "r²SCAN, with Löwdin's projections of the states", "program": "our DFT code", "known_error": "In our tests on 61 crystals, our DFT code and VASP agreed within 0.05 eV on a centre and 1 point on a share nine times in ten, but another choice of orbitals often changes a share by 10 to 60% of itself, and typically moves a centre by 0.1 eV, or by 0.3 for an early metal's d and 0.7 for a metal's p."}, "notes": ["Our DFT code projects the states on free atoms' orbitals, made orthogonal by Löwdin's method, and our own script averages over energy, so counts and shares are approximate.", "A shell's centre is the mean energy of the middle 80% of its filled states, over all its element's atoms, and its marks are the means around their 10% and 90% points. Its count includes its share of the bonds, so a formally empty shell has one too.", "Energies are from the Fermi level, and states are counted down to −12 eV. A shell may have gaps between its marks, so its centre is a mean and needn't be a level. Weight in a distant band can pull a mark far out, and the centre too.", "Densities of states are of both spins, and are converged to about 5%, except beside narrow peaks and in dips. Those at the Fermi level are averaged over about 0.1 eV, so beside a steep edge they take in its tail.", "These states are calculated without spin–orbit coupling, which would split Re 5d."], "caution": "Some of these results are doubtful; see the notes after them.", "structure": {"origin_choice": 2, "cell": {"a": 11.484}, "sites": [["Re", "8a", 0.125, 0.125, 0.125], ["Be", "16c", 0, 0, 0], ["Be", "16d", 0.5, 0.5, 0.5], ["Be", "48f", 0.4898, 0.125, 0.125], ["Be", "96g", 0.0595, 0.0595, 0.3243]], "relaxed_in": "r²SCAN", "starting_structure": "a calculated one from the Materials Project"}, "values": {"filled_shells": {"Re 5d": {"electrons_per_atom": 6.1, "centre_eV": -3.13, "lower_mark_eV": -5.5, "upper_mark_eV": -1.2}}, "states_at_the_fermi_level_per_eV_per_atom": 0.15, "mean_states_per_eV_per_atom_in_ranges_from_the_fermi_level": {"−1.5 to 0 eV": 0.11, "−0.3 to 0 eV": 0.15, "0 to 0.3 eV": 0.15, "0 to 1.5 eV": 0.15}, "shares_at_the_fermi_level_percent": {"Re 5d": 13, "the rest": 87}, "states_at_the_fermi_level_per_eV_per_atom_of_its_element": {"Re 5d": 0.44}}, "ground_state": {"method": "r²SCAN", "program": "our DFT code", "energy_above_hull_meV_per_atom": 0, "magnetic_order": "none"}, "notes_on_the_results": {"notes": ["Within 1.5 eV of the Fermi level the density of states, per eV and atom and averaged over about 0.1 eV, is highest (0.21) at +1.45 eV. Within 1.5 eV of the Fermi level it is lowest (0.025) at −1.10 eV.", "The rest of the states lies in shells that aren't named, such as most elements' outer s, or in no orbital, as between the atoms. At the Fermi level it is so large that the named shells are a poor description. Most metals' empty p shells aren't projected on, so their neighbours' counts and shares take in part of that weight."]}, "run_times": {"this_property": ["Our DFT code, r²SCAN single point with density of states (46 atoms, 6×6×6 k-mesh, 10×10×10 k-mesh for the density of states): 20 s on 16 vCPUs (AMD EPYC)."]}}